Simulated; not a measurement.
{"formula": "LaNiAu2", "space_group": "Cmcm", "property": "Mössbauer parameters", "of": {"nucleus": "197Au"}, "method": {"name": "r²SCAN", "program": "dft", "known_error": "Those of linear gold(I) were 11 to 38% too small, and those of square-planar gold(III) up to 1.9 mm/s off, most of all where the measured one is near zero."}, "notes": ["Spin–orbit coupling is left out, which can move the gradients at and beside Au. In our tests it moved some heavy elements' by next to nothing, and Bi's in Bi₂Se₃ by over half.", "The line was fitted to shifts from −1.47 to +2.45 mm/s, so one outside that range may be further off."], "values": {"sites": {"Au": {"isomer_shift_mm_per_s": null, "quadrupole_splitting_mm_per_s": -0.77, "Vzz_1e21_V_per_m2": -7.12, "asymmetry": 0.35, "Vzz_axis": "at 16° to its shortest bond (to Ni)"}}}, "structure": {"cell": {"a": 4.227, "b": 9.902, "c": 7.532}, "sites": [["La", "4c", 0, 0.064, 0.25], ["Ni", "4c", 0, 0.7791, 0.25], ["Au", "8f", 0, 0.3537, 0.0563]], "relaxed_in": "r²SCAN", "starting_structure": "a calculated one, made by putting other elements into a structure from the Materials Project or the Crystallography Open Database and relaxing it with the learned potential PET-OMat"}, "ground_state": {"method": "r²SCAN", "program": "dft", "energy_above_hull_meV_per_atom": 45, "magnetic_order": "none"}, "notes_on_the_results": {"notes": ["The parameters are for atoms at rest. Velocities are for the γ ray of 77.3 keV. The splitting has the sign of eQVzz, for the ground level's tabulated quadrupole moment Q of +547 mb (Stone, IAEA, INDC(NDS)-0833, 2021).", "At Au the isomer shift comes out as +4.29 mm/s.", "By Löwdin's projections in the DFT code, Au's d orbitals hold 9.64 electrons, and dxy + dx²−y² − (dxz + dyz)/2 − dz² is +0.03, with z along the axis of Vzz. These counts move charge from anions to cations, so they compare only between sites with like neighbours, and to about 0.03 electron. A positive imbalance makes Vzz more positive, but uneven p orbitals, which aren't counted, often outweigh it.", "The isomer shift is against a source in Pt, from the density at the nucleus by a straight line that is fitted to the measured shifts of 12 sites. It misses those by nearly a fifth of their range, so the shift isn't given as a value."]}, "run_times": {"this_property": ["r²SCAN single point with electric field gradients (8 atoms, 2,700 k-points): 1.7 min on 4 vCPUs (Intel Xeon).", "r²SCAN single point with electric field gradients on a coarser k-mesh as a check (8 atoms, 1,344 k-points): 2.6 min on 4 vCPUs (Intel Xeon).", "r²SCAN single point (8 atoms, 540 k-points): 40 s on 4 vCPUs (AMD EPYC).", "Together these used 20 vCPU-minutes."]}}